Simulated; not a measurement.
{"formula": "La6FeBr10", "space_group": "P4_1", "property": "spin–orbit splittings at the band edges", "method": {"name": "r²SCAN with spin–orbit coupling", "program": "dft", "known_error": "In our tests on 11 semiconductors with no atom heavier than tellurium, r²SCAN's split-off energies were typically 5% under the measured ones (in Carrier and Wei, arXiv:cond-mat/0403409), while its gaps are usually too narrow, and its spin splittings have had only one test against measurement (Sakano et al., arXiv:1205.3005)."}, "notes": ["The bands, and so the gap, were made self-consistent with spin–orbit coupling, with no atom moved.", "Coordinates of k are in the reciprocal axes of the conventional cell."], "caution": "The crystal's structure or ground state is in some doubt; see the notes after the results.", "values": {"r²SCAN_gap_without_the_coupling_eV": 0.84, "r²SCAN_gap_with_the_coupling_eV": 0.84, "valence_top_at": "near k = (0.42, 0.42, 0)", "conduction_bottom_at": "M", "valence_spin_splitting_meV": 2, "conduction_spin_splitting_meV": 0, "conduction_spin_splitting_coefficient_α_eV_Å": "under 0.05"}, "structure": {"cell": {"a": 8.277, "c": 29.835}, "sites": [["La", "4a", 0.0953, 0.3001, 0], ["La", "4a", 0.1201, 0.3496, 0.8713], ["La", "4a", 0.1965, 0.3922, 0.4856], ["La", "4a", 0.2131, 0.3119, 0.3577], ["La", "4a", 0.2052, 0.7365, 0.9304], ["La", "4a", 0.2353, 0.2983, 0.6618], ["Fe", "4a", 0.0483, 0.5046, 0.43], ["Br", "4a", 0.0044, 0.0265, 0.6318], ["Br", "4a", -0.0021, 0.5256, 0.0776], ["Br", "4a", 0.0401, 0.9047, 0.0059], ["Br", "4a", 0.1393, 0.6173, 0.1863], ["Br", "4a", 0.1407, 0.6765, 0.8233], ["Br", "4a", 0.1512, 0.6672, 0.6879], ["Br", "4a", 0.1887, 0.6507, 0.3161], ["Br", "4a", 0.242, 0.2757, 0.7653], ["Br", "4a", 0.3716, 0.5593, 0.0079], ["Br", "4a", 0.4666, 0.5044, 0.8818]], "relaxed_in": "r²SCAN+rVV10", "starting_structure": "a measured one from the Crystallography Open Database"}, "ground_state": {"method": "r²SCAN+rVV10", "program": "dft", "energy_above_hull_meV_per_atom": 0, "magnetic_order": "none"}, "notes_on_the_results": {"notes": ["Without the coupling, neither edge is a threefold level that lies clear of the other bands, so no split-off energy is given.", "Spins at the valence edge: the band's two branches lie 2.2 meV apart. The edge lies 0.089 Å⁻¹ from M, where time reversal makes them meet, and 2.0 meV higher than the band there. Near M they part by 2αk, with α of 0.05 eV Å along [0 0 1] and next to nothing across it. But the edge lies in a direction in which they part far less, so it has been moved by something else, and no linear coefficient describes it.", "Spins at the conduction edge: the band's two branches lie within 1 meV of each other. Near M they have no splitting that is linear in k, or one with a coefficient under 0.05 eV Å. The fit gives about 0.011, which is too small to be resolved here.", "The remaining notes are on the crystal's structure and ground state.", "Learned potentials relaxed some other structures of this formula and put them higher, and DFT didn't calculate them, so one may still be lower.", "At its size, the gap in r²SCAN+rVV10 is typically 20 to 40% too narrow, by our tests, and can be under half the real one."]}, "run_times": {"this_property": ["r²SCAN single point, 2 runs (68 atoms): 24 s (9 k-points) and 61 s (32 k-points) on 16 vCPUs (AMD EPYC).", "r²SCAN single point with band energies, 2 runs (68 atoms, 16 k-points): 91 s (bands at 16 k-points) and 1.9 min (bands at 31 k-points) on 16 vCPUs (AMD EPYC).", "r²SCAN+SOC single point with band energies (68 atoms, 16 k-points, with a search for the band edges over many further k-points): 32 min on 16 vCPUs (AMD EPYC).", "Together these used 9.8 vCPU-hours."]}}